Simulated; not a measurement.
{"formula": "MoCr", "space_group": "Pm-3m", "property": "Bader charges", "method": {"name": "r²SCAN, with Bader's analysis of the density", "program": "our DFT code", "known_error": "In our tests on over 100 crystals, our DFT code's and VASP's mean charges of an element differed by 0.01 e in the median, and by about 0.3 e at most, in perchlorates, where our DFT code's match a calculation with all the electrons."}, "notes": ["A Bader charge is not an oxidation state: in a salt it's usually smaller, and in an alloy it also counts how the atoms share the space.", "Our own script averages the atoms' charges, and gives any maximum of the density on a bond between two like atoms of a non-metal or metalloid to those atoms.", "Electrons between the atoms, as in an electride, count as an atom's unless the density has a maximum there.", "The remaining notes are on the crystal's structure and ground state.", "r²SCAN puts the magnetic metals Cr, Fe and Co too low in energy beside many of their compounds, so one that has been made can seem unstable, most of all where that element is among its competing phases."], "caution": "The crystal's structure or ground state is in some doubt; see the notes after the results.", "values": {"mean_charges_e": {"Mo": -0.19, "Cr": 0.19}, "mean_basin_volumes_Å3": {"Mo": 16.0, "Cr": 11.4}}, "structure": {"cell": {"a": 3.012}, "sites": [["Mo", "1a", 0, 0, 0], ["Cr", "1b", 0.5, 0.5, 0.5]], "relaxed_in": "r²SCAN", "starting_structure": "a calculated one from the Alexandria database"}, "ground_state": {"method": "r²SCAN", "program": "our DFT code", "energy_above_hull_meV_per_atom": 177, "magnetic_order": "ferrimagnetic"}, "notes_on_the_results": {"notes": ["The remaining notes are on the crystal's structure and ground state.", "Another structure of this formula, one from the Materials Project in space group Cmmm, lies 50 meV per atom below the crystal.", "DFT often gives a metal weak moments that the real one lacks, so this one's may not be real."]}, "run_times": {"this_property": ["Our DFT code, r²SCAN single point with Bader charges (2 atoms, 8,788 k-points, spin-polarised): 18 s on 4 vCPUs (AMD EPYC)."]}}